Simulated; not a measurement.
{"formula": "NaEu2Se3", "space_group": "Immm", "property": "Mössbauer parameters", "of": {"nucleus": "151Eu"}, "method": {"name": "r²SCAN+rVV10", "program": "dft", "known_error": "In our tests its isomer shifts missed 26 measured ones by 1.3 mm/s on average, of a range of 14."}, "notes": ["The parameters are for atoms at rest. Velocities are for the γ ray of 21.54 keV. The coupling is eQVzz, for the ground level's tabulated quadrupole moment Q of +903 mb (Stone, IAEA, INDC(NDS)-0833, 2021).", "The isomer shift is against EuF₃, from the density at the nucleus by a straight line that is fitted to the measured shifts of 26 sites. It spreads the shifts of Eu(II) about half as widely again as they are measured. For Eu(III) it has held only in oxides and a fluoride. Beside Cl and Br, r²SCAN left that ion partly divalent, and its shift 4 mm/s too low. We haven't compared this nucleus's calculated couplings with measured ones.", "Spin–orbit coupling is left out, which can move the gradients at and beside Eu. In our tests it moved some heavy elements' by next to nothing, and Bi's in Bi₂Se₃ by over half.", "The gradients are those of the magnetic state, whose order, uneven filling of the orbitals or slight distortion can give a site a gradient or an asymmetry that the structure's symmetry forbids.", "In a metal, Eu that is really trivalent or of intermediate valence can come out too nearly divalent, with a shift that is several mm/s too low.", "The remaining notes are on the crystal's structure and ground state.", "r²SCAN can make the volume of a compound of divalent Eu 5% too small."], "caution": "The crystal's structure or ground state is in some doubt; see the notes after the results.", "structure": {"cell": {"a": 4.264, "b": 5.967, "c": 12.725}, "sites": [["Na", "2a", 0, 0, 0], ["Eu", "4i", 0, 0, 0.3355], ["Se", "2d", 0.5, 0, 0.5], ["Se", "4j", 0.5, 0, 0.174]], "relaxed_in": "r²SCAN+rVV10", "starting_structure": "a calculated one, made by putting other elements into a structure from the Materials Project or the Crystallography Open Database and relaxing it with the learned potential PET-OMat"}, "values": {"sites": {"Eu": {"isomer_shift_mm_per_s": -6.1, "quadrupole_coupling_mm_per_s": -0.97, "Vzz_1e21_V_per_m2": -0.77, "asymmetry": 0.6, "Vzz_axis": "along b (towards a neighbouring Se)"}}}, "ground_state": {"method": "r²SCAN+rVV10", "program": "dft", "energy_above_hull_meV_per_atom": 0, "magnetic_order": "ferromagnetic"}, "notes_on_the_results": {"notes": ["No hyperfine field is given, since in our tests at Eu and Gd its contact part was 3 to 8 times the whole measured field.", "The remaining notes are on the crystal's structure and ground state.", "r²SCAN puts europium's filled 4f states too high, which often closes a gap, and then makes its magnetic order unreliable. In that functional the crystal's electrons nearly fill whole bands, so the real one may well be a semiconductor.", "r²SCAN+rVV10 can choose the wrong magnetic order in a metal."]}, "run_times": {"this_property": ["r²SCAN+rVV10 single point with electric field gradients, 2 runs (6 atoms, spin-polarised): 81 s (1,125 k-points) and 2.9 min (2,560 k-points) on 16 vCPUs (Intel Xeon)."]}}